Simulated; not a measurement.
{"material": "amorphous Al₈₄Si₁₆ oxide", "nominal_atomic_percent": {"Al": 32.56, "O": 61.24, "Si": 6.2}, "how_its_cells_were_made": "The learned potential PET-MAD-S 1.6 cooled 6 melts of about 98 atoms (starting temperature 3100 to 3600 K) at 69 to 79 K/ps, with its pressure corrected to DFT's, to 45% of their starting temperature, and then to 300 K in a few ps. VASP, in r²SCAN+rVV10 without spin, then relaxed each glass's atoms and volume at 0 K. Springs kept the hot anions from pairing. So fast a quench leaves more disorder than a real glass has, and the composition may really crystallise or unmix.", "cells": 6, "density": {"method": "The volume that VASP's r²SCAN+rVV10 gave after the learned potential's quench.", "known_error": "It was 4% from the measured density (root mean square) in 45 oxide glasses and dense films.", "g_per_cm3": 3.01}, "thermal_conductivity": {"method": "Calculated by the harmonic theory of Allen and Feldman, in r²SCAN+rVV10 without spin, by our plane-wave PAW DFT code. That relaxed each cell's atoms again at its volume, to 0.003 eV/Å, and found its force constants by perturbation theory, at 500 eV and Γ. They were interpolated to 4×4×4 wavevectors, with the long-ranged forces of the Born charges. A mode's diffusivity sums its couplings to the others by the heat flux, and we gave that sum's delta function a Gaussian's standard deviation of 1.5 to 1.6 meV, which is four spacings of the lower half of the modes. The modes have Bose–Einstein statistics, and the structure is frozen at every temperature. Anharmonicity, the long free paths of sound waves, any electrons' heat and a film's interfaces are left out.", "known_error": "It usually reads low, and it failed its check on films. For about 55 bulk oxide glasses at room temperature, it gave a median 0.8 of the measured value, and 0.65 to 1.1 for eight in ten. About a quarter of those were measured as diffusivities, which we multiplied by our own heat capacities. For 19 oxide and nitride films the median was 0.8 too, but that range was 0.5 to 1.6, and it predicted the changes between one laboratory's films no better than assuming none. In–Zn and In–Ga–Zn oxides read 0.45 to 0.75, and no oxide of Hf or Zr could be checked. Other temperatures are nearly unchecked, and the cold values can be much lower still, as Si₃N₄'s was at 100 K.", "numerical_tests": "In tests on three to fourteen oxide cells each, other k-points, a higher cutoff or HSE06 moved the value at 300 K by under 2%. Twice the atoms moved Al₂O₃'s by 2%, and SiO₂'s by −1 ± 8%. VASP's force constants, with our own sum, agreed within 3% in two cells.", "cautions": ["Some of these results are doubtful; see the notes after them."], "at_300_k_w_per_m_k": 1.36, "its_standard_error_over_the_cells": 0.02, "by_cell_at_300_k_w_per_m_k": {"1": 1.31, "2": 1.44, "3": 1.36, "4": 1.29, "5": 1.38, "6": 1.39}, "thermal_diffusivity_at_300_k_mm2_per_s": 0.584, "by_temperature_w_per_m_k": {"100 K": 0.527, "150 K": 0.83, "200 K": 1.06, "250 K": 1.23, "300 K": 1.36, "400 K": 1.53, "500 K": 1.62, "600 K": 1.68}, "notes_on_the_results": {"cautions": ["In cell 2, halving or doubling the Gaussian changes the value at 100 K by 11%."]}}, "minimum_thermal_conductivity": {"method": "Cahill and Pohl's formula, for comparison, with the speeds of sound from Voigt's averages of VASP's r²SCAN+rVV10 elastic constants. For those a learned potential proposed how the ions follow a strain.", "known_error": "For about 75 oxides and nitrides, the value at 300 K was a median 1.0 times the measured one, and 0.7 to 1.6 for eight in ten. Such cells' Young's moduli average about a fifth under the measured ones, so the speeds are probably a tenth low.", "longitudinal_and_transverse_speeds_km_per_s": [7.57, 4.21], "at_300_k_w_per_m_k": 1.4, "at_high_temperature_w_per_m_k": 1.8}, "thermodynamics": {"method": "Our harmonic sums over the same r²SCAN+rVV10 modes of our DFT code, at constant volume.", "known_error": "They weren't checked against measurements. They leave out anharmonicity, expansion, the glass transition and the configurational entropy.", "heat_capacity_j_per_g_k": {"100 K": 0.226, "150 K": 0.396, "200 K": 0.548, "250 K": 0.674, "300 K": 0.775, "400 K": 0.918, "500 K": 1.01, "600 K": 1.06}, "vibrational_entropy_at_300_k_j_per_k_and_mole_of_atoms": 13.1, "zero_point_energy_mev_per_atom": 93.7}, "vibrations": {"method": "Our sums over the same harmonic r²SCAN+rVV10 modes and Allen–Feldman diffusivities of our DFT code, with the cells pooled. A participation ratio is 1 where all atoms share a mode's energy equally.", "known_error": "They weren't checked against measurements. In four cells of various glasses, VASP's wavenumbers agreed within about 5 cm⁻¹ (root mean square). So small a cell describes the lowest band poorly, and overstates a localised mode's participation ratio.", "columns": ["per cent of the modes", "their mean diffusivity in mm²/s", "per cent of the conductivity at 300 K", "their mean participation ratio at Γ", "per cent of the infrared intensity at Γ, by the Born charges of every cell"], "by_wavenumber_per_cm": {"0 to 100": [2.5, 1.307, 8.8, 0.36, 0.4], "100 to 200": [10.8, 0.771, 21.5, 0.49, 1.9], "200 to 300": [14.0, 0.677, 22.7, 0.5, 3.6], "300 to 400": [14.3, 0.605, 18.7, 0.5, 8.1], "400 to 500": [11.9, 0.517, 11.5, 0.48, 11.3], "500 to 600": [11.0, 0.435, 7.5, 0.44, 13.6], "600 to 700": [10.4, 0.339, 4.5, 0.38, 16.1], "700 to 800": [9.0, 0.27, 2.5, 0.28, 17.7], "800 to 900": [7.0, 0.262, 1.4, 0.21, 12.3], "900 to 1000": [5.2, 0.198, 0.6, 0.15, 6.3], "1000 to 1100": [2.8, 0.126, 0.2, 0.06, 5.1], "1100 to 1200": [1.1, 0.099, 0.0, 0.04, 2.7], "1200 to 1300": [0.3, 0.062, 0.0, 0.02, 1.0]}}, "dielectric_response": {"method": "Perturbation theory in r²SCAN+rVV10 by our DFT code, on a shifted 2×2×2 mesh, with the ions' part from the harmonic modes at Γ. One soft mode can dominate that part in a cell, so these are medians over every cell.", "known_error": "These weren't themselves checked against measurements. In 356 oxide cells both constants were a median 2% above those of a method in VASP, whose static constant erred by about 25% against measured oxides. That one was 1.6 to 1.8 times too high for five of nine films with much La or Zr, and only 0.4 to 0.6 of the four highest measured constants, those of Nb₂O₅, SrTa₂O₆, LaLuO₃ and a bismuth borate.", "electronic_dielectric_constant": 2.68, "static_dielectric_constant": 8.0, "mean_born_charges_e": {"Al": 2.75, "O": -1.78, "Si": 3.18}}, "run_times": ["r²SCAN+rVV10 relaxation, perturbation theory with a field and Allen–Feldman sums in our DFT code, 6 runs (98 atoms): 321 to 416 s each on 16 vCPUs (AMD EPYC)."]}